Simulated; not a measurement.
{"formula": "Li2In2GeSe6", "space_group": "Cc", "property": "relaxed structure and ground state", "method": {"name": "B3LYP", "program": "dft", "in_general": "The crystal is relaxed with density functional theory in a plane-wave PAW code, using B3LYP, a hybrid functional that was fitted to molecules, with a fifth of exact exchange, with spin. DFT starts from a learned potential's guess (PET-MAD or PET-OMat) where that lies near the starting structure, and from the starting structure too where the guess goes far. A few collinear magnetic orders are tried wherever a moment survives, and the relaxation keeps the starting symmetry unless such an order lowers it. All this is at 0 K, for perfectly ordered crystals, without zero-point energy, spin–orbit coupling, a Hubbard U or long-range dispersion forces. Here r²SCAN relaxes each crystal first and searches its magnetic orders. B3LYP then relaxes it again on a coarser k-mesh, and its energy is corrected to the usual mesh by the change that r²SCAN shows between the two. In HSE06, where we tested it, that leaves an error of about 2 meV per atom in an insulator, and up to 20 in a metal. Where both functionals give a crystal no moments and a gap of over 0.15 eV, and r²SCAN shows that the coarser mesh displaces its structure, that is corrected in the same way."}, "values": {"volume_Å3_per_atom": 28.37, "density_g_per_cm3": 4.2, "formation_energy_eV_per_atom": -0.842, "band_gap_eV": 2.49, "least_direct_gap_eV": 2.49, "magnetic_order": "none"}, "structure": {"cell": {"a": 13.146, "b": 7.713, "c": 13.066, "beta": 109.57}, "sites": [["Li", "4a", 0, 0.1068, 0], ["Li", "4a", 0.203, 0.2854, 0.6605], ["In", "4a", 0.0132, 0.4117, 0.3068], ["In", "4a", 0.342, 0.0689, 0.0025], ["Ge", "4a", 0.2679, 0.2308, 0.2475], ["Se", "4a", 0.009, 0.2565, 0.486], ["Se", "4a", 0.1976, 0.2507, 0.0565], ["Se", "4a", 0.2006, 0.9783, 0.3037], ["Se", "4a", 0.2132, 0.4843, 0.3179], ["Se", "4a", 0.391, 0.2198, 0.6185], ["Se", "4a", 0.4584, 0.2454, 0.3081]], "relaxed_in": "B3LYP", "starting_structure": "a measured one from the Crystallography Open Database", "before_relaxation": {"space_group": "Cc", "cell": {"a": 12.723, "b": 7.453, "c": 12.67, "beta": 109.83}, "sites": [["Li", "4a", 0, 0.099, 0], ["Li", "4a", 0.2073, 0.306, 0.6514], ["In", "4a", 0.0189, 0.4084, 0.3067], ["In", "4a", 0.3421, 0.0711, 0.0029], ["Ge", "4a", 0.2721, 0.2323, 0.2472], ["Se", "4a", 0.0131, 0.2558, 0.4877], ["Se", "4a", 0.1963, 0.264, 0.0536], ["Se", "4a", 0.1995, 0.9772, 0.3009], ["Se", "4a", 0.2247, 0.4853, 0.3295], ["Se", "4a", 0.3947, 0.2253, 0.6164], ["Se", "4a", 0.4654, 0.248, 0.299]]}}, "measured": ["Measured at an unlisted temperature: a = 12.723 Å, b = 7.453 Å, c = 12.670 Å and β = 109.83° (Yin et al., Inorganic Chemistry, 2012; COD 4329226). The relaxed volume is 10.4% larger. In the measured cell, the relaxed fractional coordinates put every atom within 0.19 Å of its measured place."], "notes_on_the_results": {"notes": ["Relaxed Li₂In₂GeSe₆: space group Cc, 22 atoms in the primitive cell, 28.37 Å³ per atom, 4.20 g/cm³", "Neighbours: Li1 and Li2 have 4 Se at 2.64 to 2.81 Å [LiSe₄, with angles of 88 to 124°]. In1 and In2 have 4 Se at 2.64 to 2.67 Å [InSe₄ tetrahedron, angles 90 to 118°]. Ge has 4 Se (3 at 2.36 and 1 at 2.37 Å) [GeSe₄ tetrahedron, angles 105 to 114°]. Se1 and Se5 have 2 In at 2.65 Å and 2 Li at 2.75 to 2.81 Å. Se2, Se3, Se4 and Se6 have 1 Ge at 2.36 to 2.37 Å, 1 In at 2.64 to 2.67 Å and 1 Li at 2.64 to 2.77 Å. The shortest In–Ge distance is 3.85 Å, Li–Ge 3.88 Å and In–In 3.93 Å.", "DFT ends in this structure both from the starting structure and from a learned potential's guess. Those two relaxations were in r²SCAN, from whose result B3LYP went on.", "Formation energy: −0.842 eV per atom, from bcc Li (space group Im-3m), tetragonal In (space group I4/mmm), Ge (space group Fd-3m) and trigonal Se (space group P3_121).", "Magnetism: no moments.", "r²SCAN had relaxed the crystal to 26.52 Å³ per atom.", "Band gap (B3LYP): 2.49 eV, direct, at Γ. On this structure r²SCAN's gap is 1.62 eV, and direct."]}, "run_times": {"this_calculation": ["The learned potential PET-MAD, first guess at the structure, which DFT may not use (22 atoms): 12 s on 4 vCPUs (AMD EPYC).", "r²SCAN single point, 3 runs (22 atoms): from 20 s (15 k-points) to 63 s (18 k-points, spin-polarised) on 4 vCPUs, summing to 2.4 min.", "r²SCAN single point, 2 runs (22 atoms, 64 k-points): 12 to 25 s each on 16 vCPUs.", "r²SCAN relaxation, 2 runs (22 atoms, 5 steps): 12 s (18 k-points) and 20 s (15 k-points) on 16 vCPUs.", "B3LYP relaxation (22 atoms, 15 k-points, 7 steps): 2.9 min on 16 vCPUs (Intel Xeon).", "r²SCAN single point with band energies (22 atoms, 18 k-points, bands at 50 k-points): 35 s on 16 vCPUs (Intel Xeon).", "r²SCAN single point with band energies (22 atoms, 18 k-points, bands at 5 k-points): 31 s on 4 vCPUs (AMD EPYC).", "B3LYP single point with band energies (22 atoms, 18 k-points, bands at 1 k-point): 69 s on 32 vCPUs (AMD EPYC).", "Together these used 2.1 vCPU-hours."]}}